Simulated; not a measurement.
{"material": "amorphous SiO₂/largely crystalline HfO₂ with an oxide layer of 50% Sc and 50% Sr", "family": "dipole layers between amorphous silica and largely crystalline hafnia", "design": {"dopant": "Sr", "codopant": "Sc", "share": 50}, "added_cations_1e14_per_cm2": {"Sc": 3.63, "Sr": 3.63}, "method": "Learned potentials made this structure. NEP89 quenched the two films, and PET-MAD relaxed them, and then, with every mass set to 25 u, melted the middle of the stack at 5000 K, held it at 3200 K for 4.5 ps, cooled it to 1400 K in 9 ps and then to 100 K, and relaxed it. r²SCAN at 500 eV (PAW, Γ point, dipole correction) then relaxed it for up to 12 steps, towards 0.12 eV/Å. Atoms tagged 0 stayed where the potentials put them, and those tagged 2 moved as one body. The undoped stacks' and crystalline oxides' values were calculated beforehand in the DFT code, with the same PAW files. A threshold shift is the vacuum step of a blank, which is the same stack with a layer of HfO₂, less this stack's.", "check_against_measurements": "This method missed its check: for six elements, differences between mean shifts were 0.32 V off, where 0.25 was allowed and predicting no change gives 0.44. That supports a large change's direction, and not its size. The other quantities are unchecked. Measured with Sc alone, in other stacks: −0.05 V for a whole film of its oxide, with fixed charge taken out (Adachi et al., ECS Transactions 11(4), 157, 2007). Measured with Sr alone, in other stacks: the most negative of five caps of unknown dose (Kirsch et al., Applied Physics Letters, 2008), whose shifts were 0.25 to 0.6 V in size (Sivasubramani et al., VLSI Symposium 2007).", "limits": "There is no silicon channel, gate metal or fixed charge, and the layer was put at the interface by hand. The potentials have no explicit long-range electrostatics. PET-MAD's energies favour large dipoles more than r²SCAN's do, so it probably exaggerates differences between layers. The slab's free faces can set its gap. The melt's height is fixed by an assumed volume for each oxide, which the added thickness mostly repeats.", "note": "This is one small glass. Its step scatters from glass to glass by 0.6 to 1.2 V, depending on the layer, so only the mean of many is a prediction. A state's shares are as the DFT code divides it among the atoms, and another division would give other shares.", "zero_of_the_shifts": "The blank only adds HfO₂ to HfO₂, which should shift nothing, yet its vacuum step lies 0.26 ± 0.05 V from that of the stack with no layer, for an unknown cause. So the zero of these shifts is unsure by about that much, and those from the blank were mostly more negative than the measured ones.", "threshold_shift_of_all_cells_V": {"mean": -0.715, "standard_error": 0.079, "cells": 128, "mean_from_the_stack_with_no_layer": -0.45}, "r2SCAN": {"vacuum_step_hafnia_less_silica_eV": -0.675, "slab_gap_eV": 4.229, "highest_filled_state_shares": {"Si": 0.0, "O": 0.95, "Hf": 0.05, "Sr": 0.0, "Sc": 0.0}, "lowest_empty_state_shares": {"Si": 0.1, "O": 0.63, "Hf": 0.02, "Sr": 0.18, "Sc": 0.06}, "threshold_shift_V": -1.157, "largest_force_left_eV_per_angstrom": 0.074, "dopants": {"Sc": {"effective_coordination_number": 4.81, "oxygen_bond_angstrom": 2.069, "share_of_its_oxygens_on_Si": 0.41, "share_of_its_oxygens_on_Hf": 0.65}, "Sr": {"effective_coordination_number": 3.77, "oxygen_bond_angstrom": 2.433, "share_of_its_oxygens_on_Si": 0.71, "share_of_its_oxygens_on_Hf": 0.36}}, "Si_O_Si_bridges": 42, "oxygens_on_one_Si": 12, "O_O_bonds": 0}, "structure_from_the_learned_potentials": {"cell_angstrom": [10.5, 10.5, 29.0], "elements": "Si O O O O Si O Si O O O O O O O O Si O O O O Si Si O Si Si Si Si O O O O O O O O O Si O O O Si Si O O O Si O Si Si Si Si O O Si O O O O O O O Si Si O O Si Si O Si O O Hf O O O Hf O O Hf O Hf Hf Hf O O O Hf Hf Hf O O O O O O O O O O O Hf O Hf Hf O O O Hf Hf O Hf O Hf O O O O O Hf Hf O O O O O Hf O O O O Hf Hf O Hf O O O O O O O Hf Hf Sr O Sc O O O O Sr Sr O O Sc Sc Sc O O Sr O", "tags": "111110011001101000000000011101110111111111001001100110110110101100000001212111111121211212121212122122221121111111212222212221112212211122221222111111111111111111", "positions_angstrom": [[2.534, 9.617, 10.957], [7.788, 5.871, 11.389], [8.45, 9.692, 16.39], [2.351, 7.983, 10.989], [3.944, 10.33, 10.407], [8.188, 0.898, 6.82], [1.486, 5.811, 5.171], [3.176, 3.49, 14.864], [1.265, 5.646, 12.187], [5.612, 6.841, 7.168], [10.018, 4.666, 8.431], [8.056, 3.312, 10.253], [3.566, 3.032, 16.41], [2.063, 1.444, 7.791], [8.855, 9.148, 10.356], [3.98, 1.221, 5.843], [5.26, 0.381, 6.413], [0.76, 6.857, 7.487], [5.217, 0.581, 8.014], [10.128, 4.132, 5.924], [8.543, 2.496, 7.147], [6.962, 6.324, 7.966], [1.515, 7.2, 6.08], [6.756, 0.891, 6.008], [4.861, 9.972, 9.122], [2.33, 6.358, 11.089], [9.549, 2.58, 10.421], [9.676, 2.211, 13.352], [9.312, 0.175, 5.846], [4.338, 4.08, 13.716], [9.723, 4.817, 15.696], [3.784, 5.872, 11.627], [3.102, 7.544, 6.294], [8.494, 5.825, 13.807], [5.875, 6.191, 13.191], [5.802, 4.136, 11.503], [6.269, 9.472, 9.751], [1.096, 3.969, 11.923], [1.444, 10.307, 9.991], [10.263, 1.67, 9.265], [6.527, 5.36, 9.232], [7.224, 2.656, 15.081], [1.259, 4.335, 5.885], [4.125, 8.691, 8.429], [1.774, 5.783, 9.679], [7.865, 5.227, 7.101], [2.407, 1.551, 6.161], [7.581, 8.151, 13.142], [8.239, 5.305, 15.354], [0.943, 5.465, 8.308], [9.067, 4.085, 7.18], [7.803, 9.169, 9.192], [8.151, 2.57, 13.729], [0.387, 9.993, 7.71], [7.442, 6.597, 12.818], [10.184, 1.04, 14.34], [1.448, 0.438, 5.465], [9.552, 1.629, 11.796], [6.989, 4.258, 15.273], [7.754, 7.709, 8.399], [0.009, 3.823, 10.749], [8.077, 10.421, 8.165], [7.096, 4.639, 10.568], [4.876, 5.069, 12.545], [0.643, 8.482, 5.528], [5.111, 9.277, 6.089], [0.287, 9.986, 6.087], [4.492, 8.036, 6.972], [2.027, 2.975, 5.427], [0.948, 0.635, 8.712], [1.867, 4.512, 7.388], [2.909, 1.998, 14.281], [8.563, 9.773, 22.29], [8.812, 4.525, 18.267], [4.682, 9.766, 23.776], [8.87, 2.794, 20.122], [10.338, 1.146, 19.681], [6.073, 0.922, 17.883], [3.343, 1.056, 18.232], [2.315, 6.245, 18.65], [3.667, 9.958, 16.244], [4.962, 8.056, 19.666], [0.729, 1.011, 23.387], [2.408, 9.6, 17.981], [7.448, 1.024, 22.007], [8.835, 6.275, 20.139], [8.924, 7.973, 18.261], [5.98, 1.019, 23.401], [7.556, 6.227, 18.446], [3.32, 6.257, 22.296], [3.588, 9.716, 20.034], [1.874, 9.759, 23.815], [6.097, 6.299, 19.87], [4.683, 6.26, 23.778], [3.604, 6.346, 20.222], [1.875, 6.256, 23.815], [2.128, 4.707, 14.922], [7.128, 6.272, 23.829], [1.878, 2.757, 23.814], [0.886, 6.314, 20.083], [4.733, 4.516, 21.813], [0.731, 8.009, 23.392], [4.729, 1.014, 21.815], [0.73, 4.509, 23.39], [2.309, 2.954, 18.377], [3.587, 4.662, 18.34], [4.686, 2.768, 23.77], [6.372, 4.491, 18.122], [7.604, 2.833, 18.43], [10.29, 8.06, 19.74], [1.104, 4.638, 18.156], [4.874, 0.975, 19.68], [3.608, 2.776, 20.099], [10.231, 4.549, 19.705], [9.976, 1.023, 21.803], [6.126, 2.666, 19.847], [9.98, 8.018, 21.808], [4.733, 8.008, 21.818], [9.933, 9.772, 23.761], [5.979, 4.519, 23.403], [8.566, 6.272, 22.296], [3.558, 7.901, 18.147], [7.451, 8.02, 22.01], [7.129, 2.77, 23.823], [7.125, 9.77, 23.82], [8.867, 9.682, 20.168], [5.027, 4.488, 19.699], [6.133, 9.801, 19.917], [2.202, 1.009, 21.999], [9.934, 6.267, 23.769], [8.769, 0.967, 18.377], [8.564, 2.773, 22.292], [3.319, 9.76, 22.298], [0.889, 9.874, 19.486], [7.618, 9.715, 18.495], [0.275, 7.592, 14.738], [9.977, 4.521, 21.807], [2.206, 8.007, 22.006], [7.45, 4.526, 22.012], [2.202, 4.508, 22.001], [0.958, 2.827, 20.006], [9.936, 2.769, 23.763], [5.982, 8.016, 23.405], [3.318, 2.76, 22.292], [6.437, 8.435, 15.483], [0.668, 1.747, 17.765], [0.466, 5.615, 14.411], [2.425, 10.18, 12.415], [5.92, 1.727, 14.942], [0.181, 3.528, 13.263], [7.769, 6.545, 16.291], [1.925, 10.339, 14.617], [9.521, 9.414, 12.44], [1.032, 7.751, 17.947], [8.133, 2.276, 16.378], [9.738, 0.899, 16.494], [10.065, 8.258, 16.462], [4.576, 1.225, 16.431], [2.437, 3.232, 11.641], [0.74, 9.892, 16.626], [4.116, 1.795, 12.264], [6.359, 8.09, 18.021]]}, "structure_after_r2SCAN": {"cell_angstrom": [10.5, 10.5, 29.0], "elements": "Si O O O O Si O Si O O O O O O O O Si O O O O Si Si O Si Si Si Si O O O O O O O O O Si O O O Si Si O O O Si O Si Si Si Si O O Si O O O O O O O Si Si O O Si Si O Si O O Hf O O O Hf O O Hf O Hf Hf Hf O O O Hf Hf Hf O O O O O O O O O O O Hf O Hf Hf O O O Hf Hf O Hf O Hf O O O O O Hf Hf O O O O O Hf O O O O Hf Hf O Hf O O O O O O O Hf Hf Sr O Sc O O O O Sr Sr O O Sc Sc Sc O O Sr O", "tags": "111110011001101000000000011101110111111111001001100110110110101100000001212111111121211212121212122122221121111111212222212221112212211122221222111111111111111111", "positions_angstrom": [[2.561, 9.668, 10.958], [7.906, 5.958, 11.38], [8.751, 9.944, 16.438], [2.41, 8.035, 10.978], [3.959, 10.374, 10.397], [8.188, 0.898, 6.82], [1.486, 5.811, 5.171], [3.353, 3.643, 14.848], [1.364, 5.729, 12.163], [5.612, 6.841, 7.168], [10.018, 4.666, 8.431], [8.16, 3.389, 10.268], [3.79, 3.253, 16.392], [2.063, 1.444, 7.791], [8.882, 9.166, 10.343], [3.98, 1.221, 5.843], [5.26, 0.381, 6.413], [0.76, 6.857, 7.487], [5.217, 0.581, 8.014], [10.128, 4.132, 5.924], [8.543, 2.496, 7.147], [6.962, 6.324, 7.966], [1.515, 7.2, 6.08], [6.756, 0.891, 6.008], [4.861, 9.972, 9.122], [2.414, 6.41, 11.046], [9.644, 2.644, 10.435], [9.829, 2.319, 13.367], [9.312, 0.175, 5.846], [4.482, 4.213, 13.688], [9.901, 4.977, 15.652], [3.887, 5.948, 11.561], [3.102, 7.544, 6.294], [8.617, 6.015, 13.8], [5.98, 6.326, 13.12], [5.917, 4.217, 11.51], [6.271, 9.462, 9.739], [1.214, 4.052, 11.911], [1.452, 10.309, 9.982], [10.292, 1.696, 9.266], [6.574, 5.388, 9.251], [7.447, 2.868, 15.126], [1.259, 4.335, 5.885], [4.125, 8.691, 8.429], [1.813, 5.827, 9.65], [7.865, 5.227, 7.101], [2.407, 1.551, 6.161], [7.689, 8.297, 13.1], [8.426, 5.514, 15.362], [0.943, 5.465, 8.308], [9.067, 4.085, 7.18], [7.812, 9.167, 9.196], [8.331, 2.754, 13.749], [0.387, 9.993, 7.71], [7.548, 6.737, 12.792], [10.36, 1.168, 14.356], [1.448, 0.438, 5.465], [9.66, 1.713, 11.818], [7.172, 4.466, 15.306], [7.754, 7.709, 8.399], [0.133, 3.869, 10.733], [8.077, 10.421, 8.165], [7.204, 4.716, 10.585], [4.994, 5.186, 12.505], [0.643, 8.482, 5.528], [5.111, 9.277, 6.089], [0.287, 9.986, 6.087], [4.492, 8.036, 6.972], [2.027, 2.975, 5.427], [0.948, 0.635, 8.712], [1.867, 4.512, 7.388], [3.084, 2.149, 14.275], [8.968, 10.071, 22.33], [9.166, 4.814, 18.304], [5.088, 10.064, 23.816], [9.247, 3.083, 20.15], [10.69, 1.436, 19.714], [6.373, 1.18, 17.924], [3.663, 1.327, 18.28], [2.677, 6.523, 18.694], [3.932, 10.2, 16.28], [5.327, 8.345, 19.71], [1.134, 1.31, 23.427], [2.739, 9.868, 18.029], [7.853, 1.322, 22.047], [9.223, 6.572, 20.17], [9.266, 8.247, 18.3], [6.385, 1.317, 23.441], [7.909, 6.511, 18.495], [3.726, 6.555, 22.336], [3.96, 10.006, 20.078], [2.279, 10.057, 23.854], [6.475, 6.594, 19.916], [5.088, 6.559, 23.818], [3.992, 6.615, 20.25], [2.28, 6.555, 23.855], [2.296, 4.848, 14.881], [7.533, 6.571, 23.868], [2.283, 3.056, 23.854], [1.271, 6.601, 20.131], [5.138, 4.815, 21.853], [1.136, 8.308, 23.432], [5.134, 1.312, 21.855], [1.135, 4.808, 23.43], [2.645, 3.234, 18.412], [3.944, 4.934, 18.352], [5.091, 3.067, 23.81], [6.721, 4.782, 18.166], [7.952, 3.126, 18.474], [10.652, 8.336, 19.779], [1.449, 4.927, 18.191], [5.225, 1.264, 19.718], [3.984, 3.069, 20.126], [10.596, 4.836, 19.743], [10.381, 1.322, 21.843], [6.498, 2.949, 19.88], [10.385, 8.316, 21.848], [5.138, 8.307, 21.858], [10.338, 10.071, 23.801], [6.385, 4.817, 23.443], [8.971, 6.571, 22.336], [3.902, 8.188, 18.205], [7.856, 8.319, 22.05], [7.534, 3.069, 23.863], [7.531, 10.069, 23.86], [9.245, 9.97, 20.201], [5.378, 4.781, 19.731], [6.503, 10.09, 19.976], [2.607, 1.308, 22.039], [10.339, 6.566, 23.809], [9.101, 1.246, 18.414], [8.969, 3.072, 22.332], [3.724, 10.058, 22.337], [1.242, 10.159, 19.519], [7.963, 10.001, 18.555], [0.482, 7.759, 14.779], [10.383, 4.819, 21.847], [2.612, 8.306, 22.046], [7.856, 4.824, 22.052], [2.608, 4.807, 22.041], [1.33, 3.108, 20.043], [10.341, 3.067, 23.803], [6.387, 8.315, 23.445], [3.724, 3.059, 22.332], [6.753, 8.721, 15.565], [0.983, 2.033, 17.798], [0.65, 5.791, 14.404], [2.412, 10.262, 12.397], [6.158, 1.92, 14.995], [0.339, 3.618, 13.253], [8.036, 6.768, 16.318], [2.16, 10.482, 14.643], [9.659, 9.536, 12.404], [1.371, 8.021, 17.979], [8.391, 2.523, 16.405], [10.035, 1.163, 16.534], [10.374, 8.514, 16.516], [4.84, 1.461, 16.486], [2.571, 3.362, 11.596], [1.02, 10.158, 16.676], [4.211, 1.915, 12.22], [6.701, 8.378, 18.065]]}, "run_times": ["melt and quench of 2 cells with the learned potential PET-MAD, 64 runs (162 atoms): 1,805 to 4,701 s each on 4 vCPUs (AMD EPYC, Intel Xeon).", "r²SCAN relaxation, 128 runs (162 atoms): 118 to 1,779 s each on 16 vCPUs (AMD EPYC, Intel Xeon).", "HSE06 single point, 4 runs (162 atoms): 430 to 992 s each on 16 vCPUs (AMD EPYC, Intel Xeon)."]}